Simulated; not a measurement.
{"formula": "Cs3NpPu3Te8", "space_group": "R-3m", "property": "Mössbauer parameters", "of": {"nucleus": "237Np"}, "method": {"name": "r²SCAN+rVV10", "program": "dft", "known_error": "In our tests its isomer shifts missed 6 measured ones by 6 mm/s on average, of a range of 92."}, "notes": ["The parameters are for atoms at rest. They are calculated with harder PAW data than usual. Velocities are for the γ ray of 59.54 keV. The coupling is eQVzz, for the ground level's tabulated quadrupole moment Q of +3886 mb (Stone, IAEA, INDC(NDS)-0833, 2021).", "The isomer shift is against NpAl₂, from the density at the nucleus by a straight line that is fitted to the measured shifts of 6 sites. So few sites, of which only one is in a metal, make the known error itself unsure. The one of Np(VI) was missed by 16 mm/s when it was left out of the fit. We haven't compared this nucleus's calculated couplings with measured ones.", "Spin–orbit coupling is left out, which can move the gradients at and beside Np, Pu and Te. In our tests it moved some heavy elements' by next to nothing, and Bi's in Bi₂Se₃ by over half.", "The gradients are those of the magnetic state, whose order, uneven filling of the orbitals or slight distortion can give a site a gradient or an asymmetry that the structure's symmetry forbids.", "The remaining notes are on the crystal's structure and ground state.", "A partly filled 5f shell has several states in r²SCAN, and a calculation can end in one that is up to 0.1 eV per atom above the lowest, with another gap and another ranking of the magnetic orders.", "The ground state's moments on neptunium and plutonium are the spins alone, without the orbital moments that spin–orbit coupling brings. The real moments on neptunium and plutonium, and their order, may be quite different, or they may vanish.", "With spin–orbit coupling a gap in r²SCAN+rVV10 is usually too narrow, so it needn't be nearer the real one than the gap without.", "r²SCAN+rVV10 can choose the wrong magnetic order, or give one to a crystal that really has none."], "caution": "The crystal's structure or ground state is in some doubt; see the notes after the results.", "values": {"sites": {"Np": {"isomer_shift_mm_per_s": 5, "quadrupole_coupling_mm_per_s": null}}}, "structure": {"cell": {"a": 9.062, "c": 26.981}, "sites": [["Cs", "9d", 0.5, 0, 0.5], ["Np", "3a", 0, 0, 0], ["Pu", "9e", 0.5, 0, 0], ["Te", "6c", 0, 0, 0.2692], ["Te", "18h", 0.1632, 0.8368, 0.0635]], "relaxed_in": "r²SCAN+rVV10", "starting_structure": "a calculated one from the Alexandria database"}, "ground_state": {"method": "r²SCAN+rVV10", "program": "dft", "energy_above_hull_meV_per_atom": 37, "magnetic_order": "ferromagnetic", "kind_of_order_is_decided_in_this_method": false}, "notes_on_the_results": {"notes": ["At Np the calculation gives a quadrupole coupling eQVzz of +8.17 mm/s, from Vzz = +4.17 along c and η = 0, with Vzz in 10²¹ V/m².", "No quadrupole coupling is given as a value, since the f shell may be partly filled, and this calculation can't be relied on for which of its orbitals are filled.", "No hyperfine field is given, since at Np it usually comes mostly from the 5f electrons' orbital moment, which needs spin–orbit coupling.", "The remaining notes are on the crystal's structure and ground state.", "The magnetic order is undecided, since the lowest states are too close to rank with confidence.", "The magnetic order is in doubt, since the runs that ranked the orders may have filled the orbitals differently.", "In r²SCAN+rVV10, a gap as narrow as this crystal's is often half the real one, or less."]}, "run_times": {"this_property": ["r²SCAN+rVV10 single point with electric field gradients (15 atoms, 4×4×4 k-mesh, spin-polarised, 800 eV cutoff): 8.7 min on 16 vCPUs (Intel Xeon)."]}}